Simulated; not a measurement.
{"material": "amorphous SiO₂/largely crystalline HfO₂ with an oxide layer of P, at 10.9×10¹⁴ cations/cm²", "family": "thinner and thicker dipole layers between amorphous silica and largely crystalline hafnia", "design": {"dopant": "P", "codopant": null, "share": 50, "cations": 12}, "added_cations_1e14_per_cm2": {"P": 10.88}, "method": "Learned potentials made this structure. NEP89 quenched the two films, and PET-MAD relaxed them, and then, with every mass set to 25 u, melted the middle of the stack at 5000 K, held it at 3200 K for 4.5 ps, cooled it to 1400 K in 9 ps and then to 100 K, and relaxed it. r²SCAN at 500 eV (PAW, Γ point, dipole correction) then relaxed it for up to 12 steps, towards 0.12 eV/Å. Atoms tagged 0 stayed where the potentials put them, and those tagged 2 moved as one body. The undoped stacks' and crystalline oxides' values were calculated beforehand in the DFT code, with the same PAW files. A threshold shift is the vacuum step of a blank, which is the same stack with a layer of HfO₂, less this stack's. In trials with P alone, at eight cations a cell, no chain of bonds joined the silica to the hafnia in 3 of 16 cells. The shift of such a cell is that of two separate faces with the oxide between them, and not of a bonded gate stack. The blank's layer has as many cations as this one. What HSE06 adds to the blank is taken from a blank with eight. No cell was tested for whether bonds still join the silica to the hafnia.", "check_against_measurements": "At this dose the method failed its check. With La, Al and Y, mean shifts from the blank were 0.37 V off, where predicting no shift gives 0.29, though the three came out in the measured order. From the stack with no layer, which wasn't the check's zero, they were 0.20 V off. The measured values were interpolated or scaled from other doses, and the other elements and quantities are unchecked at this one. No measured shift was compared for P.", "limits": "There is no silicon channel, gate metal or fixed charge, and the layer was put at the interface by hand. The potentials have no explicit long-range electrostatics. PET-MAD's energies favour large dipoles more than r²SCAN's do, so it probably exaggerates differences between layers. The slab's free faces can set its gap. The melt's height is fixed by an assumed volume for each oxide, which the added thickness mostly repeats.", "note": "This is one small glass. Its step scatters from glass to glass by 0.6 to 1.2 V, depending on the layer, so only the mean of many is a prediction. A state's shares are as the DFT code divides it among the atoms, and another division would give other shares.", "zero_of_the_shifts": "The blank only adds HfO₂ to HfO₂, which should shift nothing, yet its vacuum step lies 0.41 ± 0.05 V from that of the stack with no layer, for an unknown cause. So the zero of these shifts is unsure by about that much, and those from the blank were mostly more negative than the measured ones.", "threshold_shift_of_all_cells_V": {"mean": -1.039, "standard_error": 0.156, "cells": 119, "mean_from_the_stack_with_no_layer": -0.634}, "r2SCAN": {"vacuum_step_hafnia_less_silica_eV": 2.376, "slab_gap_eV": 1.921, "highest_filled_state_shares": {"O": 0.95, "Si": 0.0, "Hf": 0.05, "P": 0.0}, "lowest_empty_state_shares": {"O": 0.73, "Si": 0.27, "Hf": 0.0, "P": 0.0}, "threshold_shift_V": -3.729, "largest_force_left_eV_per_angstrom": 0.09, "dopants": {"P": {"effective_coordination_number": 3.84, "oxygen_bond_angstrom": 1.535, "share_of_its_oxygens_on_Si": 0.16, "share_of_its_oxygens_on_Hf": 0.63}}, "Si_O_Si_bridges": 44, "oxygens_on_one_Si": 7, "O_O_bonds": 0}, "structure_from_the_learned_potentials": {"cell_angstrom": [10.5, 10.5, 32.0], "elements": "O O O O Si Si O Si Si Si Si O O Si O O O O Si O O O Si O O O Si Si O Si Si Si Si O O O O Si O O O Si O Si O O O O Si O O O O O O Si Si O Si O O O O O Si O O O O Si O O Hf O O O O O O O O O O O O O O Hf O Hf O Hf O O Hf O O O O O Hf Hf O Hf O O O O O Hf O Hf Hf Hf O Hf O Hf O Hf O O O O O O Hf Hf Hf O Hf O O O Hf Hf Hf O O O O Hf Hf O O O O O O P P P O O O P P O O O O O O O O O P O O O P O O O P P O P P P O O O O O O", "tags": "111001101011111101001001001001000101011101111011100000110100111010100101112111121122211222112212121121212222222112221212121211122212112121121112111111111111111111111111111111111111111111", "positions_angstrom": [[1.848, 4.41, 13.061], [0.77, 5.934, 14.977], [10.388, 9.522, 9.639], [1.158, 9.436, 7.195], [10.282, 9.322, 8.001], [7.555, 5.699, 14.092], [3.772, 4.9, 11.41], [3.871, 9.848, 6.509], [1.055, 3.174, 12.406], [7.702, 5.45, 6.46], [3.568, 0.368, 9.294], [3.835, 7.502, 10.509], [1.335, 5.783, 10.87], [8.597, 8.44, 13.172], [4.157, 8.95, 12.696], [0.785, 1.125, 15.518], [6.388, 6.367, 6.261], [0.002, 0.255, 11.624], [8.786, 3.986, 8.854], [4.925, 8.612, 6.339], [10.301, 4.528, 9.025], [4.45, 1.598, 8.831], [5.206, 7.167, 7.022], [8.013, 0.259, 10.827], [5.641, 7.363, 8.587], [8.546, 9.056, 5.421], [3.115, 8.078, 11.867], [4.771, 2.083, 7.317], [7.656, 3.997, 5.726], [1.2, 4.57, 9.79], [1.164, 9.407, 5.583], [3.706, 4.853, 7.917], [9.131, 0.048, 5.824], [4.8, 4.713, 9.122], [3.899, 6.18, 6.982], [8.324, 3.633, 10.373], [9.299, 10.493, 7.454], [8.408, 3.529, 12.017], [5.888, 0.435, 12.429], [6.227, 5.699, 15.02], [9.624, 7.906, 7.541], [9.293, 9.835, 10.974], [1.861, 8.946, 11.332], [7.461, 0.659, 12.374], [4.251, 10.289, 10.574], [0.422, 7.996, 5.175], [2.017, 0.671, 9.75], [6.151, 8.595, 10.988], [5.429, 7.377, 10.179], [3.931, 3.467, 7.086], [6.352, 2.299, 7.185], [4.395, 0.877, 6.274], [0.125, 0.099, 5.118], [2.744, 9.601, 5.324], [2.108, 3.272, 15.508], [1.189, 10.205, 10.69], [9.46, 7.758, 5.905], [8.1, 9.984, 13.303], [7.792, 2.586, 6.532], [8.871, 6.288, 5.685], [7.662, 4.743, 12.791], [7.838, 2.156, 12.647], [7.618, 7.239, 13.55], [8.246, 1.367, 5.542], [5.182, 9.705, 11.73], [8.867, 2.793, 7.743], [1.422, 3.223, 10.762], [2.251, 5.004, 8.616], [7.91, 5.144, 8.066], [2.402, 5.509, 12.076], [3.472, 9.816, 8.097], [9.075, 8.378, 11.589], [3.44, 0.19, 19.185], [3.011, 5.671, 23.289], [1.483, 9.523, 26.88], [1.874, 0.75, 18.145], [5.577, 6.007, 22.897], [0.813, 4.239, 21.706], [1.922, 6.924, 17.587], [6.726, 6.024, 26.882], [2.788, 9.91, 23.096], [2.833, 4.37, 18.154], [1.798, 7.772, 25.063], [9.541, 9.527, 26.83], [9.537, 6.032, 26.837], [0.449, 6.41, 22.753], [3.426, 2.234, 19.756], [5.578, 0.775, 26.451], [4.328, 4.282, 24.87], [8.17, 6.028, 25.36], [3.964, 7.151, 21.312], [2.112, 6.022, 21.583], [4.328, 0.775, 24.865], [7.054, 4.277, 25.067], [2.057, 5.156, 16.59], [7.052, 0.776, 25.066], [5.632, 3.974, 20.767], [4.284, 6.035, 26.828], [8.411, 9.448, 23.276], [0.411, 9.392, 22.408], [5.582, 4.276, 26.454], [5.415, 0.251, 22.559], [7.052, 7.776, 25.069], [4.433, 4.183, 22.697], [1.801, 0.775, 25.063], [9.58, 0.776, 24.876], [9.54, 2.526, 26.831], [6.727, 9.526, 26.882], [1.798, 4.278, 25.057], [2.916, 9.524, 25.346], [4.285, 9.527, 26.82], [9.222, 0.638, 22.638], [1.973, 2.626, 21.175], [0.335, 0.774, 26.457], [9.579, 4.278, 24.878], [5.578, 7.776, 26.455], [3.2, 4.423, 20.931], [0.336, 4.275, 26.458], [5.687, 8.607, 22.467], [0.333, 7.773, 26.461], [2.048, 0.285, 20.879], [1.482, 6.021, 26.881], [8.229, 2.401, 19.877], [1.483, 2.528, 26.874], [7.864, 5.833, 18.991], [2.985, 2.72, 22.986], [4.459, 3.829, 19.071], [2.918, 6.026, 25.349], [8.168, 9.526, 25.359], [4.285, 2.527, 26.819], [7.133, 2.889, 21.487], [6.726, 2.526, 26.878], [0.5, 8.831, 18.469], [7.25, 0.824, 21.977], [8.17, 2.526, 25.357], [9.696, 4.644, 22.784], [2.917, 2.528, 25.344], [5.652, 2.486, 22.874], [4.762, 0.24, 20.824], [9.58, 7.773, 24.876], [8.466, 6.151, 23.346], [0.375, 0.007, 17.252], [9.518, 7.788, 22.748], [4.327, 7.774, 24.867], [1.37, 7.077, 20.019], [5.522, 2.516, 17.871], [9.55, 7.202, 16.266], [0.832, 1.24, 22.64], [5.735, 1.204, 15.68], [5.353, 7.193, 21.952], [1.944, 1.891, 14.956], [5.157, 5.08, 15.998], [4.288, 0.143, 17.335], [5.751, 3.397, 11.083], [0.269, 2.428, 19.958], [9.524, 1.602, 19.653], [7.817, 6.173, 20.403], [1.65, 1.942, 13.34], [8.81, 5.235, 15.012], [2.94, 8.73, 19.016], [9.52, 0.43, 20.669], [5.949, 5.966, 10.842], [9.184, 9.619, 16.101], [5.424, 5.196, 17.467], [4.737, 9.47, 15.116], [1.018, 8.899, 15.865], [1.675, 7.893, 18.749], [3.284, 1.068, 15.091], [3.806, 5.603, 15.556], [9.949, 8.288, 14.037], [1.594, 10.395, 22.289], [10.429, 4.89, 16.982], [8.145, 4.83, 21.306], [7.568, 2.822, 16.294], [6.155, 2.526, 16.469], [5.11, 4.63, 10.669], [6.39, 6.828, 20.762], [10.028, 5.75, 15.819], [10.093, 8.545, 15.587], [4.493, 0.203, 15.838], [8.719, 2.725, 22.965], [9.484, 1.047, 18.243], [2.641, 6.896, 12.818], [9.974, 3.449, 12.458], [8.808, 7.23, 20.954], [5.2, 3.542, 15.608]]}, "structure_after_r2SCAN": {"cell_angstrom": [10.5, 10.5, 32.0], "elements": "O O O O Si Si O Si Si Si Si O O Si O O O O Si O O O Si O O O Si Si O Si Si Si Si O O O O Si O O O Si O Si O O O O Si O O O O O O Si Si O Si O O O O O Si O O O O Si O O Hf O O O O O O O O O O O O O O Hf O Hf O Hf O O Hf O O O O O Hf Hf O Hf O O O O O Hf O Hf Hf Hf O Hf O Hf O Hf O O O O O O Hf Hf Hf O Hf O O O Hf Hf Hf O O O O Hf Hf O O O O O O P P P O O O P P O O O O O O O O O P O O O P O O O P P O P P P O O O O O O", "tags": "111001101011111101001001001001000101011101111011100000110100111010100101112111121122211222112212121121212222222112221212121211122212112121121112111111111111111111111111111111111111111111", "positions_angstrom": [[1.865, 4.355, 12.978], [0.935, 5.902, 14.776], [10.376, 9.567, 9.612], [1.158, 9.436, 7.195], [10.282, 9.322, 8.001], [7.704, 5.725, 13.986], [3.722, 4.949, 11.322], [3.871, 9.848, 6.509], [1.173, 3.079, 12.298], [7.702, 5.45, 6.46], [3.554, 0.378, 9.3], [3.792, 7.556, 10.474], [1.271, 5.774, 10.851], [8.666, 8.458, 13.083], [4.075, 8.993, 12.683], [1.143, 0.974, 15.212], [6.388, 6.367, 6.261], [-0.022, 0.328, 11.577], [8.786, 3.986, 8.854], [4.925, 8.612, 6.339], [10.294, 4.554, 8.972], [4.45, 1.598, 8.831], [5.206, 7.167, 7.022], [7.983, 0.338, 10.77], [5.641, 7.363, 8.587], [8.546, 9.056, 5.421], [3.059, 8.107, 11.846], [4.771, 2.083, 7.317], [7.656, 3.997, 5.726], [1.183, 4.573, 9.763], [1.164, 9.407, 5.583], [3.706, 4.853, 7.917], [9.131, 0.048, 5.824], [4.823, 4.733, 9.093], [3.899, 6.18, 6.982], [8.359, 3.582, 10.349], [9.299, 10.493, 7.454], [8.511, 3.494, 11.996], [5.881, 0.483, 12.395], [6.345, 5.714, 14.834], [9.624, 7.906, 7.541], [9.258, 9.913, 10.949], [1.803, 8.966, 11.302], [7.451, 0.697, 12.35], [4.212, 10.336, 10.598], [0.422, 7.996, 5.175], [1.995, 0.681, 9.706], [6.1, 8.648, 10.979], [5.389, 7.424, 10.182], [3.931, 3.467, 7.086], [6.352, 2.299, 7.185], [4.395, 0.877, 6.274], [0.125, 0.099, 5.118], [2.744, 9.601, 5.324], [2.411, 3.149, 15.271], [1.164, 10.243, 10.674], [9.46, 7.758, 5.905], [8.165, 10.01, 13.198], [7.792, 2.586, 6.532], [8.871, 6.288, 5.685], [7.84, 4.792, 12.666], [7.829, 2.188, 12.639], [7.692, 7.263, 13.44], [8.246, 1.367, 5.542], [5.139, 9.743, 11.764], [8.867, 2.793, 7.743], [1.47, 3.205, 10.644], [2.251, 5.004, 8.616], [7.91, 5.144, 8.066], [2.357, 5.518, 12.05], [3.472, 9.816, 8.097], [9.061, 8.422, 11.47], [3.876, 0.132, 18.92], [3.453, 5.626, 22.965], [1.926, 9.49, 26.557], [2.336, 0.705, 17.79], [6.007, 5.979, 22.554], [1.262, 4.199, 21.421], [2.215, 6.837, 17.336], [7.168, 5.992, 26.559], [3.217, 9.88, 22.759], [3.111, 4.256, 17.911], [2.24, 7.739, 24.74], [9.984, 9.495, 26.507], [9.98, 5.999, 26.514], [0.864, 6.383, 22.423], [3.841, 2.164, 19.449], [6.021, 0.742, 26.128], [4.771, 4.249, 24.547], [8.613, 5.995, 25.038], [4.386, 7.127, 20.99], [2.537, 5.982, 21.303], [4.77, 0.742, 24.542], [7.496, 4.244, 24.744], [2.241, 5.033, 16.44], [7.495, 0.743, 24.743], [6.063, 3.914, 20.441], [4.726, 6.002, 26.505], [8.835, 9.422, 22.942], [0.827, 9.372, 22.093], [6.025, 4.243, 26.131], [5.873, 0.235, 22.275], [7.495, 7.744, 24.746], [4.89, 4.151, 22.412], [2.244, 0.742, 24.74], [10.023, 0.743, 24.553], [9.982, 2.493, 26.508], [7.169, 9.494, 26.56], [2.241, 4.246, 24.734], [3.358, 9.491, 25.024], [4.728, 9.494, 26.497], [9.661, 0.605, 22.32], [2.397, 2.595, 20.892], [0.778, 0.741, 26.134], [10.022, 4.246, 24.554], [6.02, 7.743, 26.132], [3.638, 4.39, 20.608], [0.779, 4.242, 26.135], [6.129, 8.579, 22.126], [0.776, 7.74, 26.138], [2.457, 0.187, 20.523], [1.925, 5.988, 26.558], [8.685, 2.412, 19.55], [1.925, 2.495, 26.551], [8.292, 5.823, 18.654], [3.444, 2.683, 22.658], [4.805, 3.804, 18.845], [3.361, 5.993, 25.026], [8.611, 9.494, 25.036], [4.728, 2.494, 26.496], [7.582, 2.858, 21.17], [7.169, 2.493, 26.555], [0.884, 8.796, 18.212], [7.695, 0.798, 21.635], [8.613, 2.493, 25.034], [10.123, 4.624, 22.479], [3.36, 2.495, 25.022], [6.112, 2.454, 22.571], [5.18, 0.22, 20.541], [10.023, 7.74, 24.554], [8.889, 6.118, 23.013], [0.793, -0.048, 17.025], [9.925, 7.757, 22.435], [4.77, 7.742, 24.544], [1.773, 7.079, 19.77], [5.932, 2.505, 17.604], [9.784, 7.21, 16.11], [1.29, 1.212, 22.29], [6.111, 1.262, 15.367], [5.783, 7.168, 21.615], [2.301, 1.77, 14.712], [5.294, 5.063, 15.802], [4.742, 0.081, 17.034], [5.74, 3.456, 11.086], [0.731, 2.421, 19.613], [9.973, 1.609, 19.339], [8.241, 6.148, 20.072], [1.953, 1.857, 13.072], [8.976, 5.295, 14.868], [3.346, 8.67, 18.645], [9.972, 0.429, 20.333], [5.908, 6.016, 10.844], [9.467, 9.634, 15.899], [5.612, 5.207, 17.255], [5.31, 9.493, 14.795], [1.281, 8.8, 15.558], [2.06, 7.849, 18.484], [3.655, 0.967, 14.789], [3.943, 5.554, 15.341], [10.067, 8.267, 13.837], [2.023, 10.347, 21.954], [10.611, 4.855, 16.801], [8.574, 4.807, 20.967], [7.832, 3.0, 15.883], [6.468, 2.591, 16.18], [5.089, 4.676, 10.659], [6.803, 6.794, 20.412], [10.229, 5.754, 15.66], [10.326, 8.527, 15.389], [4.952, 0.181, 15.555], [9.174, 2.695, 22.619], [9.926, 1.08, 17.909], [2.607, 6.904, 12.772], [10.077, 3.277, 12.372], [9.221, 7.21, 20.625], [5.378, 3.536, 15.399]]}, "run_times": ["melt and quench of 2 cells with the learned potential PET-MAD, 64 runs (186 atoms): 3,452 to 8,199 s each on 4 vCPUs (AMD EPYC, Intel Xeon).", "r²SCAN relaxation, 126 runs (186 atoms): 158 to 898 s each on 16 vCPUs (AMD EPYC, Intel Xeon).", "HSE06 single point, 4 runs (186 atoms): 742 to 1,096 s each on 16 vCPUs (AMD EPYC)."]}